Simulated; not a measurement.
{"formula": "Ta12Sn3Bi", "space_group": "Pmmm", "property": "Bader charges", "method": {"name": "r²SCAN, with Bader's analysis of the density", "program": "our DFT code", "known_error": "In our tests on over 100 crystals, our DFT code's and VASP's mean charges of an element differed by 0.01 e in the median, and by about 0.3 e at most, in perchlorates, where our DFT code's match a calculation with all the electrons."}, "notes": ["A Bader charge is not an oxidation state: in a salt it's usually smaller, and in an alloy it also counts how the atoms share the space.", "Our own script averages the atoms' charges, and gives any maximum of the density on a bond between two like atoms of a non-metal or metalloid to those atoms.", "Electrons between the atoms, as in an electride, count as an atom's unless the density has a maximum there.", "The values leave out spin–orbit coupling.", "The remaining notes are on the crystal's structure and ground state.", "r²SCAN puts grey tin, the reference for Sn, about 0.1 eV per atom too far below white tin, the metal (against the real difference in Mehl et al., arXiv:2010.07168). So a metal's formation energy can be about 0.1 eV too high for each Sn atom, as our fit to measured intermetallics also finds, with a wide scatter. That changes its energy above the hull only where elemental Sn is a competing phase."], "values": {"mean_charges_e": {"Ta": 0.29, "Sn": -0.85, "Bi": -0.95}, "mean_basin_volumes_Å3": {"Ta": 17.7, "Sn": 21.1, "Bi": 23.1}}, "structure": {"cell": {"a": 5.309, "b": 5.308, "c": 10.606}, "sites": [["Ta", "2m", 0, 0.2511, 0], ["Ta", "2n", 0, 0.2476, 0.5], ["Ta", "2s", 0.5, 0, 0.1248], ["Ta", "2s", 0.5, 0, 0.3735], ["Ta", "4x", 0.2489, 0.5, 0.2474], ["Sn", "1f", 0.5, 0.5, 0], ["Sn", "2q", 0, 0, 0.2496], ["Bi", "1h", 0.5, 0.5, 0.5]], "relaxed_in": "r²SCAN", "starting_structure": "a guess, made by putting other elements into a structure that a learned potential had relaxed, and scaling its cell"}, "ground_state": {"method": "r²SCAN", "program": "our DFT code", "energy_above_hull_meV_per_atom": 66, "magnetic_order": "none"}, "run_times": {"this_property": ["Our DFT code, r²SCAN single point with Bader charges (16 atoms, 294 k-points): 23 s on 16 vCPUs (Intel Xeon)."]}}